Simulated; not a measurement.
{"formula": "SiC", "space_group": "F-43m", "property": "the thermal expansion, the Grüneisen parameter, and the volume and bulk modulus when warm", "method": {"name": "quasi-harmonic phonons, starting from the crystal as relaxed in r²SCAN", "program": "The DFT code; the learned potential PET-OMAD; the learned potential PET-MAD; the learned potential PET-OMat", "settings": {"functional": "r2SCAN", "axes": false}, "run_in": "r²SCAN", "by_quantity": ["bulk modulus: r²SCAN, Reuss's bound at 300 K", "Grüneisen parameter, linear thermal expansion: r²SCAN, quasi-harmonic to first order, at 300 K", "heat capacity: r²SCAN, quasi-harmonic to first order, at constant pressure, with the electrons' part, if any, at 300 K", "mean linear thermal expansion: r²SCAN, quasi-harmonic to first order"], "in_general": "Phonons at a few wavevectors are calculated with the crystal pulled and pushed, after relaxing it in the chosen functional. Grüneisen's relation gives the expansion, at the volume of 0 K. Further anharmonicity and magnetic disorder are left out. For 50 simple crystals at 300 K, PBEsol and r²SCAN were typically 5–10% off measurement, and one time in ten a quarter off (Adachi, 2009; Corruccini and Gniewek, 1961; others). The DFT code gives the forces and stresses. Our own scripts take the compliance and the phonons by finite differences, and sum over the modes. Learned potentials, on structures that they relaxed, usually guide the choice of wavevectors and swelling.", "caveats": ["Learned potentials only chose its wavevectors and screened its stability.", "This first-order formula was chosen here over the full quasi-harmonic one because it matched measured expansions better, and this crystal may have been among those compared."]}, "caution": "Some of these results are doubtful; see the notes after them.", "values": {"mean_linear_thermal_expansion_at_300_K_by_r²SCAN_in_10⁻⁶/K": 2.5, "mean_linear_thermal_expansion_from_300_to_1000_K_by_r²SCAN_in_10⁻⁶/K": 4.3, "mean_Grüneisen_parameter_at_300_K_by_r²SCAN": 0.77, "thermal_pressure_coefficient_at_300_K_by_r²SCAN_in_MPa/K": 1.64, "Reuss_bulk_modulus_at_300_K_by_r²SCAN_in_GPa": "221.0 (and 227.4 at 0 K without vibrations)", "heat_capacity_at_constant_pressure_at_300_K_by_r²SCAN_in_J/(K·mol_of_atoms)": 13.4, "volume_at_300_K_with_vibrations_by_r²SCAN_in_Å³_per_atom": "10.43 (and 10.33 without them)", "mean_linear_thermal_expansion_at_300_K_in_the_full_quasi-harmonic_approximation_by_r²SCAN_in_10⁻⁶/K": 2.5, "share_of_the_positive_part_of_the_expansion_at_300_K_that_modes_with_a_negative_Grüneisen_parameter_cancel_by_r²SCAN_in_%": 0}, "structure": {"cell": {"a": 4.356}, "sites": [["Si", "4a", 0, 0, 0], ["C", "4c", 0.25, 0.25, 0.25]], "relaxed_in": "r²SCAN", "starting_structure": "a measured one from the Crystallography Open Database"}, "notes_on_the_results": {"notes": ["Thermal expansion, quasi-harmonic to first order, in the DFT code with r²SCAN. The phonons are frozen waves at 5 special wavevectors, in supercells of up to 8 atoms, with the crystal pulled and pushed by up to 0.8%. The wavevectors were chosen by the learned potentials PET-OMAD and PET-MAD, which give 2.5 and 2.7 × 10⁻⁶/K for the mean coefficient, on structures that the potentials relaxed and DFT didn't. In our tests such a set typically missed a denser one's mean coefficient by 1%, and one time in ten by 4%.", "At 300 K the mean linear coefficient is 2.5 × 10⁻⁶/K. The mean coefficient is 0.2 at 100 K, 1.2 at 200 K, 3.4 at 400 K, 4.0 at 500 K, 4.6 at 700 K, 5.0 at 1000 K and 5.2 at 1300 K, and averages 4.3 from 300 to 1000 K. The modes and the stiffness are kept as at 0 K, so a real crystal's coefficient usually rises further when hot.", "At 300 K the coefficient is the mean Grüneisen parameter, 0.77, times the heat capacity, 2.13 J/(K cm³), over three times the bulk modulus, 221.6 GPa by Reuss's bound, all at the volume that zero-point motion gives at 0 K. The first two multiply to the thermal pressure coefficient, by which the pressure rises at fixed volume: 1.64 MPa/K. The full quasi-harmonic approximation, which lets the crystal soften as it swells and here, as a simplification, takes each frequency as a straight line in the strain, gives 2.5 × 10⁻⁶/K, and in insulators tends to overshoot.", "The lowest third of the modes, at 340 cm⁻¹ on average and with 81% of their kinetic energy on Si, have a Grüneisen parameter of 0.42, and add 0.7 × 10⁻⁶/K to the mean coefficient. For the middle third (632 cm⁻¹, 53% on Si) those are 1.04 and 1.0, and for the highest (827 cm⁻¹, 83% on C) 1.22 and 0.8. In our test, a finer set of wavevectors typically moved such a parameter by under 0.1, but by up to 0.4, and a frequency by up to 6%. No mode at these wavevectors has a negative Grüneisen parameter.", "Zero-point motion changes the static crystal's volume by +0.81%, and warming to 300 K by a further +0.08%, which makes 10.43 Å³ per atom. That takes the bulk modulus from the static crystal's 227.4 GPa to 221.0. The heat capacity at 300 K is 13.4 J/(K·mol of atoms) at constant volume, and 13.4 at constant pressure.", "The calculated modes' frequencies follow, in cm⁻¹ at the volume of 0 K, with each one's Grüneisen parameter under an even pressure in brackets. At q = (1/4, 1/4, 1/4), which stands for 12.5% of the zone: 2 × 204 (0.14), 407 (1.08), 2 × 776 (1.22), 923 (1.08). At q = (1/2, 0, 0), which stands for 12.5% of the zone: 2 × 282 (0.50), 405 (0.92), 2 × 774 (1.27), 926 (1.08). At q = (3/4, 1/4, 1/4), which stands for 37.5% of the zone: 339 (0.22), 412 (0.57), 547 (0.93), 758 (1.38), 769 (1.33), 858 (1.15). At q = (1/2, 1/2, 0), which stands for 25.0% of the zone: 299 (0.08), 405 (0.64), 490 (1.04), 755 (1.34), 780 (1.29), 876 (1.13). At W, which stands for 12.5% of the zone: 409 (0.56), 475 (0.42), 539 (0.97), 738 (1.30), 767 (1.43), 853 (1.23). Here q is in the reciprocal axes of the conventional cell.", "In DFT the crystal is stable at the wavevectors that were calculated, near the volume that zero-point motion gives it, and hasn't been tested elsewhere. It is stable throughout the zone in the learned potentials PET-OMAD, PET-MAD and PET-OMat, on structures that the potentials relaxed and DFT didn't. Left out are defects, melting and other changes of phase, and any anharmonicity beyond the modes' shift with strain."], "on_the_method": {"caveats": ["The wavevectors were chosen by the learned potentials PET-OMAD and PET-MAD, which give 2.5 and 2.7 × 10⁻⁶/K for the mean coefficient, on structures that the potentials relaxed and DFT didn't. In our tests such a set typically missed a denser one's mean coefficient by 1%, and one time in ten by 4%.", "For the middle third (632 cm⁻¹, 53% on Si) those are 1.04 and 1.0, and for the highest (827 cm⁻¹, 83% on C) 1.22 and 0.8. In our test, a finer set of wavevectors typically moved such a parameter by under 0.1, but by up to 0.4, and a frequency by up to 6%."]}}, "run_times": {"this_calculation": ["The learned potential PET-OMAD, relaxation, and quasi-harmonic phonons in supercells (2-atom unit cell): 23 s on 4 vCPUs (AMD EPYC).", "The learned potential PET-MAD, relaxation, and quasi-harmonic phonons in supercells (2-atom unit cell): 33 s on 4 vCPUs (AMD EPYC).", "The learned potential PET-OMat, relaxation, and quasi-harmonic phonons in supercells (2-atom unit cell): 23 s on 4 vCPUs (AMD EPYC).", "r²SCAN single point, 26 runs: from 1 s (2 atoms, 10×10×10 k-mesh) to 31 s (8 atoms, 240 k-points) on 4 vCPUs (Intel Xeon), summing to 5.8 min.", "Together these used 29 vCPU-minutes."]}}